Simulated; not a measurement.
{"formula": "CaPtSi", "space_group": "P2_1/c", "property": "surface energy and work function", "of": {"face": "(0 1 0)", "termination": "Pt, with CaSi at 0.11 Å beneath it as cut"}, "method": {"name": "r²SCAN on a slab", "program": "dft", "known_error": "In our r²SCAN tests, work functions were 0.2 eV too low on average and up to 0.7 (37 faces of 16 crystals), and five elements' mean surface energies within 21% of measurement; compounds' are untested."}, "notes": ["The surface stress is rough: in our test on one face of a metal, it went from 0.8 to 1.9 N/m with the mesh and the thickness.", "The cut breaks 14.8 Ca–Pt (3.15 to 3.38 Å), 14.8 Ca–Si (3.04 to 3.23 Å), 4.9 Pt–Si (2.44 Å), 2.5 Ca–Ca (3.47 Å) and 2.5 Pt–Pt (2.89 Å) bonds per nm², for the two new faces together.", "The slab is bare and stoichiometric. A learned potential (PET-OMat) chose its cut and starting positions, from which r²SCAN relaxed it. A reconstruction may have been missed, and no other thickness was tried.", "The values leave out spin–orbit coupling.", "The remaining notes are on the crystal's structure and ground state.", "A real form can lie above another if it is made at high pressure or temperature. DFT can also misrank two forms, as r²SCAN puts rutile above anatase, and hcp Co above bcc."], "values": {"surface_energy_J_per_m2": 1.14, "work_function_eV": 3.49, "tensile_surface_stress_averaged_over_directions_N_per_m": 0.9, "outer_atoms_move_out_from_slab_middle_A": {"Pt": -0.19}}, "structure": {"cell": {"a": 5.935, "b": 5.9, "c": 7.699, "beta": 117.79}, "sites": [["Ca", "4e", 0.2039, 0.1299, 0.3868], ["Pt", "4e", 0.3759, 0.6078, 0.3095], ["Si", "4e", 0.2381, 0.6221, 0.5556]], "relaxed_in": "r²SCAN", "starting_structure": "a calculated one from the Materials Project", "slab": {"atoms": 24, "thickness_A": 11.8, "surface_cell": {"a": 5.94, "b": 7.2, "gamma": 109.0}}}, "ground_state": {"method": "r²SCAN", "program": "dft", "energy_above_hull_meV_per_atom": 23, "magnetic_order": "none"}, "notes_on_the_results": {"notes": ["The remaining notes are on the crystal's structure and ground state.", "The crystal lies 23 meV per atom above another structure of this formula, one from the Materials Project in space group P2_13."]}, "run_times": {"this_property": ["The learned potential PET-OMat, first guess at the structure, which DFT may not use (12 atoms): 9 s on 4 vCPUs (AMD EPYC).", "The learned potential PET-OMat, screening and relaxations of candidate slabs, 3 runs (at most 112 atoms): from 47 s (1 face) to 4.5 min (16 faces) on 16 vCPUs (AMD EPYC), summing to 6.0 min.", "r²SCAN relaxation in a fixed cell, 3 runs (24 atoms, cell with vacuum): from 26 s (35 k-points, 5 steps) to 36 s (49 k-points, 6 steps) on 16 vCPUs (AMD EPYC), summing to 93 s.", "r²SCAN single point, 6 runs: from 26 s (12 atoms, 1,040 k-points) to 47 s (24 atoms, 100 k-points, cell with vacuum) on 16 vCPUs (AMD EPYC), summing to 3.3 min.", "Together these used 2.9 vCPU-hours.", "These runs were for 3 cuts of its faces together."]}}